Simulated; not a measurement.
{"formula": "Ni2InS3", "space_group": "P-3m1", "property": "band gap", "method": {"name": "HSE06, without phonons or spin–orbit coupling", "program": "dft", "known_error": "In our tests HSE06 left no gap in two magnets that are measured to have one of about 1 eV or more."}, "notes": ["The calculation keeps the crystal's symmetry, so it could miss a gap that needs orbitals or charges to order, or atoms to pair.", "The remaining notes are on the crystal's structure and ground state.", "Without a U, r²SCAN can turn an insulating sulfide or selenide with moments into a metal, as r²SCAN did GaV₄S₈ in our tests, though most such metals had no gap in HSE06 either.", "r²SCAN can give a metal moments that are too large, or that the real one lacks, and can choose the wrong order."], "caution": "The crystal's structure or ground state is in some doubt; see the notes after the results.", "values": {"band_gap_eV": 0.0}, "structure": {"cell": {"a": 6.809, "c": 5.052}, "sites": [["Ni", "1a", 0, 0, 0], ["Ni", "3e", 0.5, 0, 0], ["In", "2d", "1/3", "2/3", 0.3822], ["S", "6i", 0.1757, 0.8243, 0.7745]], "relaxed_in": "r²SCAN", "starting_structure": "a calculated one from the Alexandria database"}, "ground_state": {"method": "r²SCAN", "program": "dft", "energy_above_hull_meV_per_atom": 81, "band_gap_eV": 0.0, "magnetic_order": "antiferromagnetic"}, "notes_on_the_results": {"notes": ["The valence and conduction bands overlap, by at least 0.52 eV.", "The remaining notes are on the crystal's structure and ground state.", "A non-collinear magnetic order, of which none was calculated, is likely to be lower.", "In its magnetic order, a distortion strains the crystal by up to 0.2%, which is averaged out in the structure that is given."]}, "run_times": {"this_property": ["HSE06 single point with band energies, 2 runs (24 atoms, 40 k-points, bands at 13 k-points, spin-polarised): 2.2 to 2.5 min each on 32 vCPUs (Intel Xeon).", "PBEsol+U single point, 5 runs (24 atoms, 8 k-points, spin-polarised): 17 to 35 s each on 4 vCPUs (Intel Xeon), summing to 1.9 min.", "PBEsol+U search for the lowest filling of the orbitals (24 atoms, 8 k-points, spin-polarised, light settings): 54 s on 4 vCPUs (Intel Xeon).", "PBEsol+U single point (24 atoms, 8 k-points, spin-polarised): 37 s on 4 vCPUs (Intel Xeon).", "Together these used 2.7 vCPU-hours."]}}